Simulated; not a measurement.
{"formula": "TaVCrRu", "space_group": "F-43m", "property": "Mössbauer parameters", "of": {"nucleus": "99Ru"}, "method": {"name": "r²SCAN", "program": "dft", "known_error": "In our tests its isomer shifts missed 11 measured ones by 0.06 mm/s on average, of a range of 1.9."}, "notes": ["The parameters are for atoms at rest. Velocities are for the γ ray of 89.4 keV.", "The isomer shift is against Ru metal, from the density at the nucleus by a straight line that is fitted to the measured shifts of 11 sites. Four of those are complex ions, which we calculated in salts of our own choice.", "The values leave out spin–orbit coupling.", "The remaining notes are on the crystal's structure and ground state.", "r²SCAN puts the magnetic metals Cr, Fe and Co too low in energy beside many of their compounds, so one that has been made can seem unstable, most of all where that element is among its competing phases."], "values": {"sites": {"Ru": {"isomer_shift_mm_per_s": 0.21, "quadrupole_coupling_mm_per_s": 0}}}, "structure": {"cell": {"a": 6.075}, "sites": [["Ta", "4a", 0, 0, 0], ["V", "4b", 0.5, 0.5, 0.5], ["Cr", "4c", 0.25, 0.25, 0.25], ["Ru", "4d", 0.75, 0.75, 0.75]], "relaxed_in": "r²SCAN", "starting_structure": "a calculated one from the Alexandria database"}, "ground_state": {"method": "r²SCAN", "program": "dft", "energy_above_hull_meV_per_atom": 82, "magnetic_order": "none"}, "notes_on_the_results": {"notes": ["By Löwdin's projections, Ru's d orbitals hold 7.29 electrons. These counts move charge from anions to cations, so they compare only between sites with like neighbours, and to about 0.03 electron."]}, "run_times": {"this_property": ["r²SCAN single point with electric field gradients, 2 runs (4 atoms): 25 s (19×19×19 k-mesh) and 49 s (26×26×26 k-mesh) on 4 vCPUs (Intel Xeon).", "r²SCAN single point (4 atoms, 16×16×16 k-mesh): 19 s on 4 vCPUs (Intel Xeon).", "Together these used 6.2 vCPU-minutes."]}}